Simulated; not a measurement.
{"series": "The ions of PtCp₂₋ₙ(allyl)ₙ, in the gas", "what_changes": "the number of Cp ligands that allyl replaces, n", "about": "These values are gathered from the members' own records, and the series may have further members that aren't given here. A pair of members is compared in the methods that have both. The methods disagree on it if two put it in opposite orders, each by more than any stated margin, and it's otherwise too close to tell if one is within that margin. Signs are counted likewise. A percentage is null where the mean size is within the margin. Agreement between methods doesn't show that they're right.", "quantities": [{"quantity": "the vertical ionisation energy, in eV", "methods_and_checks": ["Single points in PySCF, in a triple-zeta basis with diffuse functions (quadruple zeta for CCSD(T)), on ωB97X-D3(BJ) structures, with a shared spin–orbit shift and, unless the value is vertical, zero-point energy. A member may never have been made. The check that follows covers only the members that are marked as within it. On 24 measured vertical ionisation energies of transition metals' compounds (d⁰ and d¹⁰ halides and oxides, metallocenes and two carbonyls), ωB97M-V is off by a mean of 0.22 eV (2.3%), which passes the limit of 5% that was set beforehand, as do its trends."], "members": [{"member": "PtCp2", "ωB97M-V": 6.83, "PBE0-D3(BJ)": 6.65, "r²SCAN-D4": 6.55, "B2GP-PLYP-D3(BJ)": 6.71}, {"member": "Pt(allyl)2", "ωB97M-V": 7.88, "PBE0-D3(BJ)": 7.77, "r²SCAN-D4": 7.68, "B2GP-PLYP-D3(BJ)": 7.89, "CCSD(T)": 7.9}], "agreement": {"margin": 0.05, "all methods": {"on_each_member's_sign": {"agree": 2, "disagree": 0}, "on_each_pair's_order": {"agree": 1, "disagree": 0}}, "PBE0-D3(BJ) against ωB97M-V": {"on_each_member's_sign": {"agree": 2, "disagree": 0}, "on_each_pair's_order": {"agree": 1, "disagree": 0}, "mean_difference": -0.145, "mean_absolute_difference_as_percent_of_the_mean_size": 2.0, "mean_absolute_difference_in_changes_between_members_as_percent_of_their_mean_size": 6.7}, "r²SCAN-D4 against ωB97M-V": {"on_each_member's_sign": {"agree": 2, "disagree": 0}, "on_each_pair's_order": {"agree": 1, "disagree": 0}, "mean_difference": -0.24, "mean_absolute_difference_as_percent_of_the_mean_size": 3.3, "mean_absolute_difference_in_changes_between_members_as_percent_of_their_mean_size": 7.6}, "B2GP-PLYP-D3(BJ) against ωB97M-V": {"on_each_member's_sign": {"agree": 2, "disagree": 0}, "on_each_pair's_order": {"agree": 1, "disagree": 0}, "mean_difference": -0.055, "mean_absolute_difference_as_percent_of_the_mean_size": 0.9, "mean_absolute_difference_in_changes_between_members_as_percent_of_their_mean_size": 12.4}}}, {"quantity": "the adiabatic ionisation energy, in eV", "methods_and_checks": ["Single points in PySCF, in a triple-zeta basis with diffuse functions (quadruple zeta for CCSD(T)), on ωB97X-D3(BJ) structures, with a shared spin–orbit shift and, unless the value is vertical, zero-point energy. A member may never have been made. Each ion has the lowest form that any start reached. Other isomers weren't searched for, and may lie lower. The check that follows covers only the members that are marked as within it. On 23 measured adiabatic ionisation energies of transition metals' compounds (small oxides, carbonyls, Cp compounds and three monofluorides), ωB97M-V is off by a mean of 0.22 eV (2.9%), which passes the limit of 5% that was set beforehand, as do its trends."], "members": [{"member": "PtCp2", "note": "It's within the check.", "ωB97M-V": 5.89, "PBE0-D3(BJ)": 5.9, "r²SCAN-D4": 5.96, "B2GP-PLYP-D3(BJ)": 5.97}, {"member": "Pt(allyl)2", "ωB97M-V": 7.5, "PBE0-D3(BJ)": 7.42, "r²SCAN-D4": 7.33, "B2GP-PLYP-D3(BJ)": 7.47, "CCSD(T)": 7.54}], "agreement": {"margin": 0.05, "all methods": {"on_each_member's_sign": {"agree": 2, "disagree": 0}, "on_each_pair's_order": {"agree": 1, "disagree": 0}}, "PBE0-D3(BJ) against ωB97M-V": {"on_each_member's_sign": {"agree": 2, "disagree": 0}, "on_each_pair's_order": {"agree": 1, "disagree": 0}, "mean_difference": -0.035, "mean_absolute_difference_as_percent_of_the_mean_size": 0.7, "mean_absolute_difference_in_changes_between_members_as_percent_of_their_mean_size": 5.6}, "r²SCAN-D4 against ωB97M-V": {"on_each_member's_sign": {"agree": 2, "disagree": 0}, "on_each_pair's_order": {"agree": 1, "disagree": 0}, "mean_difference": -0.05, "mean_absolute_difference_as_percent_of_the_mean_size": 1.8, "mean_absolute_difference_in_changes_between_members_as_percent_of_their_mean_size": 14.9}, "B2GP-PLYP-D3(BJ) against ωB97M-V": {"on_each_member's_sign": {"agree": 2, "disagree": 0}, "on_each_pair's_order": {"agree": 1, "disagree": 0}, "mean_difference": 0.025, "mean_absolute_difference_as_percent_of_the_mean_size": 0.8, "mean_absolute_difference_in_changes_between_members_as_percent_of_their_mean_size": 6.8}}}, {"quantity": "the adiabatic electron affinity, in eV", "methods_and_checks": ["Single points in PySCF, in a triple-zeta basis with diffuse functions (quadruple zeta for CCSD(T)), on ωB97X-D3(BJ) structures, with a shared spin–orbit shift and, unless the value is vertical, zero-point energy. A member may never have been made. Each ion has the lowest form that any start reached. Other isomers weren't searched for, and may lie lower. The check that follows covers only the members that are marked as within it. On 36 measured adiabatic electron affinities of transition metals' compounds (mostly oxides and carbonyls, with only two halides), ωB97M-V is off by a mean of 0.20 eV (9.8%), which passes the limit of 12% that was set beforehand, as do its trends."], "members": [{"member": "PtCp2", "note": "PtCp2⁻ has 1 stretched or broken Pt–C bond (3.18 Å). So this value isn't comparable with an intact ion's.", "ωB97M-V": 1.09, "PBE0-D3(BJ)": 1.16, "r²SCAN-D4": 1.29, "B2GP-PLYP-D3(BJ)": 1.03}, {"member": "Pt(allyl)2", "note": "Pt(allyl)2⁻ has 1 new C–C contact at a bonding distance (1.56 Å). So this value isn't comparable with an intact ion's. In ωB97M-V the anion lies above the neutral and a free electron, so it's at best metastable.", "ωB97M-V": -0.27, "PBE0-D3(BJ)": -0.13, "r²SCAN-D4": -0.14, "B2GP-PLYP-D3(BJ)": -0.19, "CCSD(T)": -0.13}], "agreement": {"margin": 0.05, "all methods": {"on_each_member's_sign": {"agree": 2, "disagree": 0}, "on_each_pair's_order": {"agree": 1, "disagree": 0}}, "PBE0-D3(BJ) against ωB97M-V": {"on_each_member's_sign": {"agree": 2, "disagree": 0}, "on_each_pair's_order": {"agree": 1, "disagree": 0}, "mean_difference": 0.105, "mean_absolute_difference_as_percent_of_the_mean_size": 15.4, "mean_absolute_difference_in_changes_between_members_as_percent_of_their_mean_size": 5.1}, "r²SCAN-D4 against ωB97M-V": {"on_each_member's_sign": {"agree": 2, "disagree": 0}, "on_each_pair's_order": {"agree": 1, "disagree": 0}, "mean_difference": 0.165, "mean_absolute_difference_as_percent_of_the_mean_size": 24.3, "mean_absolute_difference_in_changes_between_members_as_percent_of_their_mean_size": 5.1}, "B2GP-PLYP-D3(BJ) against ωB97M-V": {"on_each_member's_sign": {"agree": 2, "disagree": 0}, "on_each_pair's_order": {"agree": 1, "disagree": 0}, "mean_difference": 0.01, "mean_absolute_difference_as_percent_of_the_mean_size": 10.3, "mean_absolute_difference_in_changes_between_members_as_percent_of_their_mean_size": 10.3}}}, {"quantity": "the peak of the total cross section for ionisation by electrons, in Å²", "methods_and_checks": ["The binary-encounter-Bethe (BEB) model, on PySCF's Hartree–Fock orbitals with its threshold moved to DFT's ionisation energy, or on G₀W₀'s levels from ωB97X-D3(BJ). Both have core potentials beyond Ne. On 1 measured peak cross section of a transition metal's compound, BEB on Hartree–Fock's levels is off by 0.30 Å² (2.0%), but that is too few to judge."], "members": [{"member": "PtCp2", "BEB on Hartree–Fock's levels": 28.4, "BEB on G₀W₀'s levels": 33.5}, {"member": "Pt(allyl)2", "BEB on Hartree–Fock's levels": 20.9, "BEB on G₀W₀'s levels": 24.7}], "agreement": {"BEB on G₀W₀'s levels against BEB on Hartree–Fock's levels": {"on_each_member's_sign": {"agree": 2, "disagree": 0}, "on_each_pair's_order": {"agree": 1, "disagree": 0}, "mean_difference": 4.45, "mean_absolute_difference_as_percent_of_the_mean_size": 18.1, "mean_absolute_difference_in_changes_between_members_as_percent_of_their_mean_size": 17.3}}}, {"quantity": "the mean static electronic polarisability, in Å³", "methods_and_checks": ["ωB97M-V without its VV10 term, in PySCF, with all electrons in x2c-TZVPPall and diffuse functions. The polarisability is the electronic part alone, from the dipole in small static fields. The check that follows covers only the members that are marked as within it. On 16 measured polarisabilities (of hydrides, halides, three metallocenes and OsO4), ωB97M-V is off by a mean of 0.31 Å³ (3.6%), which passes the limit of 6% that was set beforehand, as do its trends."], "members": [{"member": "PtCp2", "ωB97M-V": 22.4}, {"member": "Pt(allyl)2", "ωB97M-V": 16.0}]}]}